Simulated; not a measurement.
{"formula": "FeNi", "space_group": "C2/m", "property": "orbital make-up of the electronic states", "method": {"name": "r²SCAN, with Löwdin's projections of the states", "program": "our DFT code", "known_error": "In our tests on 61 crystals, our DFT code and VASP agreed within 0.05 eV on a centre and 1 point on a share nine times in ten, but another choice of orbitals often changes a share by 10 to 60% of itself, and typically moves a centre by 0.1 eV, or by 0.3 for an early metal's d and 0.7 for a metal's p."}, "notes": ["Our DFT code projects the states on free atoms' orbitals, made orthogonal by Löwdin's method, and our own script averages over energy, so counts and shares are approximate.", "A shell's centre is the mean energy of the middle 80% of its filled states, over all its element's atoms, and its marks are the means around their 10% and 90% points. Its count includes its share of the bonds, so a formally empty shell has one too.", "Energies are from the Fermi level, and states are counted down to −12 eV. A shell may have gaps between its marks, so its centre is a mean and needn't be a level. Weight in a distant band can pull a mark far out, and the centre too.", "Densities of states are of both spins, and are converged to about 5%, except beside narrow peaks and in dips. Those at the Fermi level are averaged over about 0.1 eV, so beside a steep edge they take in its tail.", "The rest of the states lies in shells that aren't named, such as most elements' outer s, or in no orbital, as between the atoms. Most metals' empty p shells aren't projected on, so their neighbours' counts and shares take in part of that weight.", "The remaining notes are on the crystal's structure and ground state.", "r²SCAN puts the magnetic metals Cr, Fe and Co too low in energy beside many of their compounds, so one that has been made can seem unstable, most of all where that element is among its competing phases.", "r²SCAN can give a metal moments that are too large, or that the real one lacks, and can choose the wrong order."], "caution": "The crystal's structure or ground state is in some doubt; see the notes after the results.", "structure": {"cell": {"a": 9.332, "b": 2.499, "c": 4.335, "beta": 117.24}, "sites": [["Fe", "4i", 0.1199, 0, 0.2841], ["Ni", "4i", 0.3715, 0, 0.2109]], "relaxed_in": "r²SCAN", "starting_structure": "a calculated one from the Alexandria database"}, "values": {"filled_shells": {"Fe 3d": {"electrons_per_atom": 6.7, "centre_eV": -2.96, "lower_mark_eV": -5.0, "upper_mark_eV": -0.9}, "Ni 3d": {"electrons_per_atom": 8.8, "centre_eV": -2.36, "lower_mark_eV": -4.3, "upper_mark_eV": -1.0}}, "states_at_the_fermi_level_per_eV_per_atom": 0.74, "mean_states_per_eV_per_atom_in_ranges_from_the_fermi_level": {"−1.5 to 0 eV": 1.36, "−0.3 to 0 eV": 0.87, "0 to 0.3 eV": 0.68, "0 to 1.5 eV": 0.78}, "shares_at_the_fermi_level_percent": {"Fe 3d": 44, "Ni 3d": 39, "the rest": 17}, "states_at_the_fermi_level_per_eV_per_atom_of_its_element": {"Fe 3d": 0.65, "Ni 3d": 0.58}}, "ground_state": {"method": "r²SCAN", "program": "our DFT code", "energy_above_hull_meV_per_atom": 80, "magnetic_order": "ferromagnetic"}, "notes_on_the_results": {"notes": ["Within 1.5 eV of the Fermi level the density of states, per eV and atom and averaged over about 0.1 eV, is highest (3.11) at −1.40 eV. Within 1.5 eV of the Fermi level it is lowest (0.65) at +0.85 eV.", "The remaining notes are on the crystal's structure and ground state.", "The crystal lies 80 meV per atom above another structure of this formula, a measured one (COD 9010017) in space group P4/mmm."]}, "run_times": {"this_property": ["Our DFT code, r²SCAN single point with density of states (4 atoms, 2,025 k-points, 12,393-point k-mesh for the density of states, spin-polarised): 1.9 min on 16 vCPUs (Intel Xeon)."]}}